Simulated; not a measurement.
{"formula": "SrCaOTe", "space_group": "P4/nmm", "property": "spin–orbit splittings at the band edges", "method": {"name": "r²SCAN with spin–orbit coupling", "program": "dft", "known_error": "In our tests on 11 semiconductors with no atom heavier than tellurium, r²SCAN's split-off energies were typically 5% under the measured ones (in Carrier and Wei, arXiv:cond-mat/0403409), while its gaps are usually too narrow, and its spin splittings have had only one test against measurement (Sakano et al., arXiv:1205.3005)."}, "notes": ["The bands, and so the gap, were made self-consistent with spin–orbit coupling, with no atom moved.", "The crystal has an inversion, which with time reversal keeps every level twofold, so no band's spins are split.", "The remaining notes are on the crystal's structure and ground state.", "The gap in r²SCAN is typically 20 to 30% too narrow, by our tests.", "With spin–orbit coupling a gap in r²SCAN is usually too narrow, so it needn't be nearer the real one than the gap without."], "structure": {"origin_choice": 2, "cell": {"a": 4.604, "c": 9.447}, "sites": [["Sr", "2c", 0.25, 0.25, 0.3251], ["Ca", "2a", 0.75, 0.25, 0], ["O", "2c", 0.25, 0.25, 0.0693], ["Te", "2c", 0.25, 0.25, 0.693]], "relaxed_in": "r²SCAN", "starting_structure": "a calculated one from the Open Quantum Materials Database"}, "values": {"r²SCAN_gap_without_the_coupling_eV": 2.22, "r²SCAN_gap_with_the_coupling_eV": 2.06, "valence_top_at": "Γ", "conduction_bottom_at": "Γ", "valence_spin_splitting_meV": 0, "valence_spin_splitting_coefficient_α_eV_Å": 0, "conduction_spin_splitting_meV": 0, "conduction_spin_splitting_coefficient_α_eV_Å": 0}, "ground_state": {"method": "r²SCAN", "program": "dft", "energy_above_hull_meV_per_atom": 97, "magnetic_order": "none"}, "notes_on_the_results": {"notes": ["Without the coupling, neither edge is a threefold level that lies clear of the other bands, so no split-off energy is given.", "The remaining notes are on the crystal's structure and ground state.", "The crystal's relaxation began in space group Pbcm with 16 atoms in the primitive cell, and ended within 0.03 Å of the higher symmetry of space group P4/nmm."]}, "run_times": {"this_property": ["r²SCAN+SOC single point with band energies (8 atoms, 75 k-points, with a search for the band edges over many further k-points): 5 s on 16 vCPUs (AMD EPYC)."]}}